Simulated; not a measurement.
{"title": "Diffusion of Bi through IrSi, by Si vacancies", "series": ["Bi in silicides, on a non-metal's site", "Guests in IrSi, on the Si site"], "method": "Plane-wave PAW DFT in our DFT code, in a neutral periodic cell of the ideal crystal, of fixed size, at 0 K, with no zero-point energy or spin–orbit coupling. The learned potential PET-OMat-S 1.0 proposed starting structures, and gives none of the values. r²SCAN relaxed them with quicker settings: a 2×2×2 k-mesh, a smearing of 0.2 eV, coarser grids, larger cores for a host's late metals, and plane waves that fade out around 390 eV. r²SCAN's energies are single points at those structures, on a 6×6×5 mesh (interpolated from a coarser one) with that cutoff at 570 eV and a search for lower electronic and magnetic states, and are extrapolated from a smearing of 0.1 eV to none. PBEsol, RPBE and optB86b-vdW gave single points on the coarse mesh, with spin only where r²SCAN has moments and with those structures stretched to each one's own lattice, and take r²SCAN's correction for the mesh.", "search": "The potential found 22 forms and tried 88 paths between them. r²SCAN then made 16 relaxations, screened the saddles that could matter by single points, and made 7 climbing-image elastic bands, from bent starts. No saddle's vibrations were calculated. The search allows one vacancy, within 4.9 Å of the guest, and at most one host atom on a wrong site, so it leaves out clusters of vacancies. This is diffusion through the perfect lattice, while in a real film grain boundaries are often much faster.", "definitions": "The migration barrier is the highest saddle of the lowest path found on which the guest can travel without end, over the defect's lowest form. The pair has to travel as a whole, so the vacancy must also get round the guest, or leave it and come back. A binding energy is positive where the two attract. The activation energies are the highest saddle over the lone guest on its site, with and without the cost of making the vacancy, and hold at low temperature while few guests are paired. But where a vacancy costs less than the binding energy, most guests on these sites are paired in equilibrium, so the one with equilibrium vacancies counts from the pair, and equals the migration barrier. Clusters aren't allowed for. A guest that prefers another sort of site has to pay that difference too. A removed host atom goes to a reservoir at either of two limits. Each is where the host meets that pure element (face-centred cubic Ir; diamond-cubic Si) or, if that comes first, where the other element's vacancies cost nothing. Each method has its own limits, which are named as in r²SCAN. These are outer bounds, which ignore antisites, the host's other compounds and any that the guest would form. A relaxation volume is by how much the defect would swell the crystal at a fixed shape (which the bulk modulus also assumes), and directions are on the conventional cell's three axes.", "known_errors": "Against measurements, the main method's activation energies with equilibrium vacancies, taken at a pure element's chemical potential or midway between the two and not at these records' narrower limits, were 51% off on average (2.25 eV, and at worst 101% too high, for Mo in MoSi₂) for 10 cases in TiC, ZrC, NbC, NiAl, MoSi₂, TiSi₂, CoSi₂ and TiN, and 9 were too high. That misses our mark for the values. The other functionals erred alike. The cell's size and the search's limits explain a part. The rest, which wasn't tested, is probably that real samples are off stoichiometry, and diffuse by clusters of defects or along boundaries. So diffusion in a real film may be many decades faster. The barrier wasn't checked apart from the other terms. In tests, a final mesh 1.6 times as dense moved 9 barriers by 0.01 eV on average (0.4% of their size, and 0.03 eV at most), and 21 vacancies' formation energies by 0.03 eV on average (1.4% of their size, and 0.13 eV at most). Cells of twice the size moved 14 barriers by 0.09 eV on average (3.0% of their size, and 0.39 eV at most), and 12 vacancies' formation energies by 0.07 eV on average (2.3% of their size, and 0.29 eV at most). VASP in our DFT code's place moved 7 barriers by 0.01 eV on average (0.3% of their size, and 0.02 eV at most), and 4 vacancies' formation energies by 0.01 eV on average (0.3% of their size, and 0.02 eV at most). The search can miss a lower path or form. Of 53 routes that a test searched again, twice as hard and with other potentials, 4 ended with a saddle or a resting form over 0.1 eV lower, and 2 with one that much higher, by up to 23% of the barrier. Binding energies are less sure in proportion. The denser mesh moved 7 of them by 0.03 eV on average (9% of their size, and 0.06 eV at most), and the larger cells moved 10 by 0.04 eV (10%, and 0.14 eV at most).", "doubts": ["Some of these results are doubtful; see the notes after them."], "host": {"name": "IrSi", "structure": "MnP type", "space_group": "Pnma (62)", "r²SCAN lattice constants, Å": [5.54, 3.259, 6.265], "r²SCAN bulk modulus, GPa": 242, "supercell": "96 sites, at least 11.61 Å from their images", "formation energy, eV per atom": {"r²SCAN": -0.73, "PBEsol": -0.73, "RPBE": -0.66, "optB86b-vdW": -0.65}, "r²SCAN mean Bader charges, e": {"Ir": -1.32, "Si": 1.32}, "r²SCAN chemical potentials, in eV from the pure elements'": {"Ir-rich": {"Ir": 0.0, "Si": -1.46}, "Si-rich": {"Ir": -1.46, "Si": 0.0}}}, "values": {"migration barrier, eV": {"r²SCAN": 1.58, "PBEsol": 1.62, "RPBE": 1.49, "optB86b-vdW": 1.55}, "vacancy's formation energy, eV": {"against pure Si": {"PBEsol": 3.62, "RPBE": 3.24, "optB86b-vdW": 3.47}, "Ir-rich": {"PBEsol": 2.17, "RPBE": 1.91, "optB86b-vdW": 2.17}, "Si-rich": {"PBEsol": 3.62, "RPBE": 3.24, "optB86b-vdW": 3.47}}, "activation energy with equilibrium vacancies, eV": {"Ir-rich": {"PBEsol": 3.09, "RPBE": 2.72, "optB86b-vdW": 3.06}, "Si-rich": {"r²SCAN": 4.38, "PBEsol": 4.55, "RPBE": 4.04, "optB86b-vdW": 4.36}}, "binding energy of the lowest pair, eV": {"r²SCAN": 0.71, "PBEsol": 0.69, "RPBE": 0.68, "optB86b-vdW": 0.66}, "activation energy at a fixed concentration of vacancies, eV": {"r²SCAN": 0.86, "PBEsol": 0.92, "RPBE": 0.81, "optB86b-vdW": 0.89}, "r²SCAN binding energy of a pair 4.87 Å apart, partly with the quicker settings, eV": 0.05, "the path's highest hop that moves the guest": {"in which": "the guest moves 2.3 Å", "its top over the lowest pair, eV": {"r²SCAN": 1.15, "PBEsol": 1.02, "RPBE": 0.97, "optB86b-vdW": 1.02}}, "directions": "That barrier is for travel along [0 1 0] or any equivalent. A vacancy that goes further than 4.9 Å from the guest wasn't tried, and might open more directions at that barrier.", "migration barrier in all three dimensions (an upper bound), eV": {"r²SCAN": 3.46, "PBEsol": 3.47, "RPBE": 3.08, "optB86b-vdW": 3.18}}, "rates": {"about": "Each is log₁₀ of a rate in s⁻¹, as ν exp(−E/kT) with that functional's energy. ν is 4.4 THz, the frequency in a sine-shaped well of the limiting hop's r²SCAN height, length and mass. That leaves out the entropy and the number of equivalent hops, which can add two or more decades, and an error of 0.1 eV is 0.75 decades at 400 °C.", "one pair's passages over the highest saddle": {"100 °C": {"r²SCAN": -8.6, "PBEsol": -9.2, "RPBE": -7.5, "optB86b-vdW": -8.3}, "400 °C": {"r²SCAN": 0.9, "PBEsol": 0.5, "RPBE": 1.5, "optB86b-vdW": 1.0}, "800 °C": {"r²SCAN": 5.2, "PBEsol": 5.0, "RPBE": 5.6, "optB86b-vdW": 5.4}}}, "the lowest form, in r²SCAN": {"form": "The guest is on a site of Si, 0.25 Å from its centre. Empty site: Si (2.5 Å from the guest).", "guest's nearest atoms' distances, Å": {"Ir": [2.6, 2.68, 2.69, 2.73, 2.76, 2.87], "Si": [2.78, 3.12, 3.34]}, "guest's Bader charge, e": 0.68, "guest's Bader volume, Å³": 18.7, "guest's moment, μB": 0.0, "relaxation volume, Å³": 7.6, "atoms around the guest (x y z from it, Å)": "Ir -0.84 -1.84 1.64; Ir -0.83 0.24 -2.54; Ir -0.91 2.07 1.47; Ir 2.01 0.20 -1.84; Ir 1.98 -1.68 0.93; Si -1.92 1.81 -0.88; Ir 1.93 1.94 0.86; Si 0.16 -3.11 -0.11; Si -2.48 0.10 2.23; Si 0.21 3.46 -0.10"}, "the highest saddle, in r²SCAN": {"on a hop in which": "an atom of Si moves 3.71 Å", "that atom's nearest atoms' distances, Å": {"Ir": [2.26, 2.33, 2.36, 2.4, 2.8], "Si": [2.39, 2.48]}, "guest's nearest atoms' distances, Å": {"Ir": [2.6, 2.64, 2.67, 2.73, 2.74, 2.83], "Si": [2.83, 3.1, 3.37]}, "guest's Bader charge, e": 0.73, "guest's Bader volume, Å³": 18.3, "guest's moment, μB": 0.0, "relaxation volume, Å³": 10.1, "atoms around the guest (x y z from it, Å)": "Ir -0.89 -1.85 1.61; Ir -0.85 0.34 -2.47; Ir -0.96 2.05 1.41; Ir 1.93 -1.72 0.88; Ir 1.95 0.28 -1.90; Ir 1.87 1.96 0.80; Si -1.97 1.83 -0.88; Si 0.06 -3.09 -0.17; Si -2.59 0.11 2.16; Si 0.13 3.46 -0.16"}, "path": {"about": "Energies here are r²SCAN's with the quicker settings, over form A, which is the lowest with the final ones. These hops can be repeated without end, and each round advances the guest by 1.63 Å along [0 1 0] on average.", "forms": {"A": {"energy, eV": 0.0, "form": "The guest is on a site of Si, 0.25 Å from its centre. Empty site: Si (2.5 Å from the guest)."}, "B": {"energy, eV": 0.78, "form": "The guest is on a site of Si, 0.18 Å from its centre. Empty site: Si (5.0 Å from the guest)."}}, "hops": [{"from": "A", "to": "B", "in which": "an atom of Si moves 3.71 Å", "top, eV": 1.58}, {"from": "B", "to": "A", "in which": "an atom of Si moves 3.71 Å", "top, eV": 1.58}, {"from": "A", "to": "A", "in which": "the guest moves 2.3 Å", "top, eV": 1.17}]}, "notes_on_the_results": {"doubts": ["A host atom's hop limits the path, and atoms can take wrong sites well under its top. Cycles with two host atoms on wrong sites weren't tried, so the barrier is an upper bound."]}, "run_times": ["r²SCAN relaxation of the perfect supercell, in our DFT code (96 atoms): 40 s on 16 vCPUs (AMD EPYC).", "r²SCAN single points at the full cutoff, on the fine mesh with a search for lower electronic states, and on the coarse mesh, in our DFT code, 7 runs (95 to 96 atoms): 31 to 37 s each on one H100.", "single points in PBEsol, RPBE, optB86b-vdW, in our DFT code, 4 runs (95 to 96 atoms): 10 to 23 s each on one H100.", "relaxations of a reference crystal or molecule in each functional, in our DFT code, 8 runs (1 to 8 atoms): 8 to 105 s each on 8 vCPUs (AMD EPYC, AMD EPYC 9755).", "a search for forms and paths with the learned potential PET-OMat-S 1.0, which only proposes structures (95 atoms): 587 s on 8 vCPUs (Intel Xeon).", "a stretch of the search for the lowest path, which is many r²SCAN relaxations and elastic bands, in our DFT code (95 atoms): 174 s on one H100.", "a search for single sites' forms with the learned potential PET-OMat-S 1.0, which only proposes structures, 2 runs (95 to 96 atoms): 43 to 325 s each on 4 vCPUs (AMD EPYC, Intel Xeon).", "r²SCAN relaxations of one site, in our DFT code, 2 runs (95 to 96 atoms): 44 to 155 s each on 8 vCPUs (AMD EPYC, AMD EPYC 9755)."]}